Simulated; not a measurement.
{"about": "The threshold displacement energy is the least kinetic energy that one atom of a crystal has to be given for a defect to be left behind. It decides which ions and electrons damage the crystal in plasma etching, ion implantation and electron microscopy, and it depends strongly on the direction of the kick.", "case": "Si, bonded to 4 N, in Si3N4 (β-Si₃N₄ structure), kicked in one direction (random direction 2, along [−0.11 −0.13 0.24 1], 23° from pointing at a bonded neighbour)", "series": ["Displacing Si, bonded to 4 N, in Si3N4 (β-Si₃N₄ structure), as the kick's direction (indexed in hexagonal axes) changes", "Displacing an atom A, bonded to 4 X, in crystals A3X4 of the β-Si₃N₄ structure, with the kick's direction fixed (random direction 2, along [−0.11 −0.13 0.24 1], 23° from pointing at a bonded neighbour), as the crystal changes"], "method": "Born–Oppenheimer molecular dynamics in r²SCAN, in VASP (plane waves to 400 eV, the PAW files Si_GW, N_GW_new, the Γ point alone, no spin, and Gaussian smearing of 0.1 eV), in a cell of 182 atoms at the lattice constants of r²SCAN. One atom of the relaxed crystal is given the kick, and our own velocity Verlet integrator moves the atoms on VASP's forces. Friction on the half of the atoms that lie farthest from the kick stands in for the rest of the crystal. A trajectory ends once every atom is back on a site of its own element, though not necessarily its first one, or once the damage has stopped changing. What is left is then relaxed, and counts as damage if an atom is still out of place and the cell lies over 0.5 eV above the perfect one. The kick is raised in strides of 20%, or more while no atom gets far, and the first stride that leaves damage is halved. Where an atom first went over 1.8 bonds and came back, at under two thirds of the threshold, the kicks 9.5% on either side are tried too.", "limits": "The nuclei are classical and start at rest, with no thermal or zero-point motion, which would blur the threshold. The electrons stay in their lowest state without spin, so excited states and doping play no part. The cell as a whole is neutral, though a vacancy and an interstitial in it can take opposite charges. Damage counts as lasting if it's still there at the end, however small the barrier to its healing, so much of it may not survive at room temperature. A stronger kick doesn't always leave more damage, and a narrow window of damage can be missed between the kicks that were tried, or below them.", "tests_of_the_method": "The cell's size, the friction and the rules for ending a trajectory were tested without DFT, on 180 thresholds in eight classical models of Si, diamond, SiC, GaN, CdTe, quartz and MgO, against longer runs in cells of about 4,000 atoms with no friction, and with the damage relaxed in both. Of the thresholds for any damage, 60% were the same and 86% within 20%, but 8% differed by over a factor of 1.5, and those for a vacancy and an interstitial did about as well. In the same models a search in steps of 9.5% found a lower window of damage in a tenth of the cases, a median 30% lower. The PAW files' errors at short range are from two free atoms' energy in r²SCAN, in VASP at 400 eV, less that with all electrons, in PySCF. Of 24 relaxed vacancy–interstitial pairs that were drawn at random (in Al2O3, AlN, GaAs, Ge, MgO, Si3N4, SiC, SiGe, SiO2), and run for 0.5 ps at about 250 K, 24 lasted. ", "lab_check": "In crystals of this sort these thresholds haven't been checked against measurements. In oxides, the same method's least thresholds for O came out 60% and 72% under two measured ones.", "crystal_in_r²SCAN": {"name": "Si3N4 (β-Si₃N₄ structure)", "axes_in_which_directions_are_indexed_Å": {"a": [7.602, 0.0, 0.0], "b": [-3.801, 6.584, 0.0], "c": [0.0, 0.0, 2.905]}, "volume_per_atom_Å³": 10.39, "masses_Da": {"Si": 28.08, "N": 14.01}, "shortest_distance_between_the_supercell's_images_Å": 13.2, "the_struck_atom's_bonds_Å": {"N": [1.73, 1.73, 1.74, 1.74]}, "the_struck_atom's_Bader_charge": 3.08, "mean_Bader_charges": {"Si": 3.08, "N": -2.31}}, "direction": {"name": "random direction 2, along [−0.11 −0.13 0.24 1], 23° from pointing at a bonded neighbour", "unit_vector": [-0.321, -0.601, 0.732], "atoms_near_its_line": [{"element": "N", "ahead_Å": 1.6, "aside_Å": 0.67}, {"element": "Si", "ahead_Å": 2.53, "aside_Å": 1.7}, {"element": "N", "ahead_Å": 3.91, "aside_Å": 1.65}]}, "threshold_displacement_energy_in_r²SCAN": {"for_any_lasting_damage": {"eV": 53.8, "between_eV": [51.4, 56.3]}, "for_a_vacancy_and_an_interstitial": {"eV": 53.8, "between_eV": [51.4, 56.3]}, "about": "Each is the middle of the two kicks that it lies between. The second needs an empty site: one that is left over when as many sites as possible are each given an atom of their own, within 0.8 of their shortest bond, or 0.65 for an atom of another element that has a nearer site. The second is usually sought up to three times the first, or 153 eV. The first also counts switched bonds and swapped atoms, if they cost over 0.5 eV. Either counts damage among any of the crystal's elements, and not only the struck one."}, "kicks_tried_in_r²SCAN": [{"kick_eV": 11.9, "outcome": "no damage: the crystal healed", "farthest_move_of_the_struck_atom_Å": 1.04, "most_kinetic_energy_of_another_atom_eV": 4.0, "fs": 88, "steps": 37, "drift_in_energy_as_percent_of_the_kick": 1.9}, {"kick_eV": 17.2, "outcome": "no damage: the crystal healed", "farthest_move_of_the_struck_atom_Å": 1.35, "most_kinetic_energy_of_another_atom_eV": 6.1, "fs": 86, "steps": 41, "drift_in_energy_as_percent_of_the_kick": 1.0}, {"kick_eV": 20.6, "outcome": "no damage: the crystal healed", "farthest_move_of_the_struck_atom_Å": 1.51, "most_kinetic_energy_of_another_atom_eV": 7.5, "fs": 82, "steps": 42, "drift_in_energy_as_percent_of_the_kick": 0.7}, {"kick_eV": 24.8, "outcome": "no damage: the crystal healed", "farthest_move_of_the_struck_atom_Å": 1.69, "most_kinetic_energy_of_another_atom_eV": 9.2, "fs": 80, "steps": 43, "drift_in_energy_as_percent_of_the_kick": 0.7}, {"kick_eV": 29.7, "outcome": "no damage: the crystal healed", "farthest_move_of_the_struck_atom_Å": 1.88, "most_kinetic_energy_of_another_atom_eV": 11.2, "fs": 152, "steps": 74, "drift_in_energy_as_percent_of_the_kick": 0.5}, {"kick_eV": 35.7, "outcome": "no damage: the crystal healed", "farthest_move_of_the_struck_atom_Å": 2.08, "most_kinetic_energy_of_another_atom_eV": 13.5, "fs": 200, "steps": 105, "drift_in_energy_as_percent_of_the_kick": 0.5}, {"kick_eV": 42.8, "outcome": "no damage: the crystal healed", "farthest_move_of_the_struck_atom_Å": 2.3, "most_kinetic_energy_of_another_atom_eV": 16.4, "fs": 210, "steps": 111, "drift_in_energy_as_percent_of_the_kick": 0.6}, {"kick_eV": 51.4, "outcome": "no damage: the crystal healed", "farthest_move_of_the_struck_atom_Å": 2.53, "most_kinetic_energy_of_another_atom_eV": 19.5, "fs": 241, "steps": 126, "drift_in_energy_as_percent_of_the_kick": 0.2}, {"kick_eV": 56.3, "outcome": "damage (empty sites: 1 N; atoms between sites or sharing one: 2 N)", "farthest_move_of_the_struck_atom_Å": 2.64, "most_kinetic_energy_of_another_atom_eV": 21.3, "stored_energy_eV": 10.37, "fs": 305, "steps": 149, "drift_in_energy_as_percent_of_the_kick": 0.4}, {"kick_eV": 61.6, "outcome": "damage (empty sites: 1 N; atoms between sites or sharing one: 2 N and 1 Si)", "farthest_move_of_the_struck_atom_Å": 2.74, "most_kinetic_energy_of_another_atom_eV": 23.1, "stored_energy_eV": 10.2, "fs": 292, "steps": 145, "drift_in_energy_as_percent_of_the_kick": 0.1}], "course_of_the_weakest_damaging_kick_in_r²SCAN": {"kick_eV": 56.3, "columns": ["fs", "the struck atom's distance from its site, Å", "its kinetic energy, eV", "the cell's potential energy, eV"], "rows": [[3.44, 0.65, 42.4, 12.48], [5.25, 0.93, 27.64, 17.7], [7.31, 1.18, 21.82, 12.83], [11.27, 1.6, 18.83, 17.4], [16.33, 2.1, 13.44, 26.18], [24.73, 2.59, 1.79, 33.29], [36.29, 2.56, 1.72, 38.92], [54.89, 2.04, 1.6, 41.85], [83.69, 0.97, 4.22, 32.43], [123.56, 0.53, 0.03, 29.76], [184.13, 0.03, 0.17, 26.19], [275.3, 0.17, 0.05, 23.4]], "highest_potential_energy": {"eV": 42.79, "as_percent_of_the_kick": 76, "fs": 47.6, "the_struck_atom's_distance_from_its_site_Å": 2.27}, "most_kinetic_energy_of_another_atom": {"element": "N", "eV": 21.31, "fs": 8.0}, "closest_approaches_Å": {"N–N": 1.35, "N–Si": 1.15, "Si–Si": 1.71}, "error_of_the_PAW_files_for_two_free_atoms_that_close_as_percent_of_the_kick": {"N–N": 0.1, "N–Si": -0.1, "Si–Si": 0.0}}, "what_it_leaves_in_r²SCAN": {"kick_eV": 56.3, "the_struck_atom_ends": "on its own site, 0.0 Å from its start", "empty_sites": [{"element": "N", "from_the_struck_atom's_site_Å": 1.74}], "atoms_out_of_place": 2, "those_atoms": [{"atom": "another N (number 24)", "moved_Å": 4.62, "nearest_site": "N", "from_that_site_Å": 0.47, "from_the_nearest_empty_site_or_its_periodic_image_Å": 4.62, "shares_that_site_with_number": 163, "neighbours_Å": [["N", 1.59], ["Si", 1.7], ["Si", 1.87], ["Si", 1.91]]}, {"atom": "another N (number 163)", "moved_Å": 1.13, "nearest_site": "N", "from_that_site_Å": 1.13, "from_the_nearest_empty_site_or_its_periodic_image_Å": 6.2, "shares_that_site_with_number": 24, "neighbours_Å": [["N", 1.59], ["Si", 1.76], ["Si", 1.78], ["Si", 2.05]]}], "atoms_that_took_a_like_atom's_site": 0, "stored_energy_eV": 10.37, "stored_as_percent_of_the_kick": 18}, "energies_by_method": {"about": "Single points in VASP, without spin, on the r²SCAN structures from the kick of 56.3 eV, each less the perfect cell's energy in the same method. They show how far the methods agree on the energies behind the threshold, and aren't thresholds themselves.", "potential_energy_of_its_highest_frame": {"r²SCAN": {"eV": 42.79}, "PBEsol": {"eV": 39.69, "percent_over_r²SCAN": -7.2}, "RPBE": {"eV": 40.4, "percent_over_r²SCAN": -5.6}, "HSE06": {"eV": 43.12, "percent_over_r²SCAN": 0.8}, "with_other_settings": {"r²SCAN on four k-points": {"eV": 42.81, "percent_over_r²SCAN": 0.0}}, "the_methods_agree_on_its_sign": true}, "energy_stored_in_the_relaxed_damage": {"r²SCAN": {"eV": 10.37}, "PBEsol": {"eV": 9.47, "percent_over_r²SCAN": -8.7}, "RPBE": {"eV": 9.69, "percent_over_r²SCAN": -6.6}, "HSE06": {"eV": 10.37, "percent_over_r²SCAN": 0.0}, "with_other_settings": {"r²SCAN on four k-points": {"eV": 10.38, "percent_over_r²SCAN": 0.1}}, "the_methods_agree_on_its_sign": true}, "spin": "In r²SCAN, a start from parallel moments on the atoms around the damage finds no lower state with spin."}, "projectiles_from_r²SCAN's_threshold_for_any_damage": {"about": "The least energy with which each could hand a free atom of this element 53.8 eV, in one head-on collision. These aren't a real ion's thresholds: it loses energy on its way in and pushes on several atoms at once, but in a compound can hand on more by way of another element's atom.", "ions_eV": {"H": 402.0, "He": 123.0, "B": 67.0, "F": 55.9, "Ar": 55.5, "As": 67.8, "Xe": 92.7}, "electron_keV": 471.0}, "structures": {"about": "Lengths are in Å, positions are Cartesian, and atoms are counted from 0.", "primitive_cell": {"symbols": ["Si", "Si", "Si", "Si", "Si", "Si", "N", "N", "N", "N", "N", "N", "N", "N"], "cell": [[7.6021, 0.0, 0.0], [-3.8011, 6.5836, 0.0], [0.0, 0.0, 2.9051]], "positions": [[-1.592, 5.0628, 2.1788], [5.3931, 1.5208, 0.7263], [3.5885, 3.9102, 0.7263], [0.2125, 2.6735, 2.1788], [1.3795, 5.431, 2.1788], [2.4215, 1.1527, 0.7263], [0.0, 4.3891, 2.1788], [3.8011, 2.1945, 0.7263], [2.3935, 0.2036, 2.1788], [1.4075, 6.38, 0.7263], [-2.428, 4.6126, 0.7263], [6.229, 1.9711, 2.1788], [2.7806, 4.409, 2.1788], [1.0204, 2.1746, 0.7263]]}, "struck_atom_of_the_primitive_cell": 0, "supercell_in_primitive_vectors": [[2, 1, 0], [1, -1, 1], [1, 0, -4]], "struck_atom_of_the_supercell": {"number": 0, "starts_at": [-1.592, 5.063, 2.179]}, "supercell_after_the_kick_of_56.3_eV": {"symbols": ["Si", "Si", "Si", "Si", "Si", "Si", "N", "N", "N", "N", "N", "N", "N", "N", "Si", "Si", "Si", "Si", "Si", "Si", "N", "N", "N", "N", "N", "N", "N", "N", "Si", "Si", "Si", "Si", "Si", "Si", "N", "N", "N", "N", "N", "N", "N", "N", "Si", "Si", "Si", "Si", "Si", "Si", "N", "N", "N", "N", "N", "N", "N", "N", "Si", "Si", "Si", "Si", "Si", "Si", "N", "N", "N", "N", "N", "N", "N", "N", "Si", "Si", "Si", "Si", "Si", "Si", "N", "N", "N", "N", "N", "N", "N", "N", "Si", "Si", "Si", "Si", "Si", "Si", "N", "N", "N", "N", "N", "N", "N", "N", "Si", "Si", "Si", "Si", "Si", "Si", "N", "N", "N", "N", "N", "N", "N", "N", "Si", "Si", "Si", "Si", "Si", "Si", "N", "N", "N", "N", "N", "N", "N", "N", "Si", "Si", "Si", "Si", "Si", "Si", "N", "N", "N", "N", "N", "N", "N", "N", "Si", "Si", "Si", "Si", "Si", "Si", "N", "N", "N", "N", "N", "N", "N", "N", "Si", "Si", "Si", "Si", "Si", "Si", "N", "N", "N", "N", "N", "N", "N", "N", "Si", "Si", "Si", "Si", "Si", "Si", "N", "N", "N", "N", "N", "N", "N", "N"], "cell": [[11.4032, 6.5836, 0.0], [11.4032, -6.5836, 2.9051], [7.6021, 0.0, -11.6204]], "positions": [[-1.59, 5.05, 2.18], [5.41, 1.52, 0.72], [3.6, 3.89, 0.74], [0.22, 2.66, 2.18], [1.39, 5.43, 2.19], [2.43, 1.15, 0.73], [-0.01, 4.38, 2.21], [3.82, 2.19, 0.74], [2.39, 0.2, 2.18], [1.41, 6.37, 0.75], [-2.42, 4.59, 0.74], [6.23, 1.98, 2.18], [2.78, 4.4, 2.19], [1.03, 2.17, 0.73], [6.02, 5.07, -6.52], [13.0, 1.53, -7.99], [11.19, 3.91, -7.98], [7.82, 2.66, -6.53], [8.98, 5.44, -6.54], [10.03, 1.15, -7.99], [7.59, 4.39, -6.56], [11.4, 2.2, -7.99], [9.99, 0.2, -6.54], [9.0, 6.38, -7.99], [1.83, 6.28, -5.26], [13.82, 1.99, -6.54], [10.37, 4.42, -6.54], [8.62, 2.17, -7.99], [6.01, 5.06, -3.62], [12.99, 1.55, -5.07], [11.19, 3.93, -5.08], [7.84, 2.66, -3.6], [8.95, 5.46, -3.64], [10.02, 1.16, -5.08], [7.6, 4.39, -3.64], [11.39, 2.21, -5.1], [9.99, 0.21, -3.65], [8.96, 6.39, -5.1], [5.17, 4.61, -5.09], [13.78, 2.02, -3.62], [10.38, 4.51, -3.66], [8.62, 2.19, -5.09], [6.01, 5.06, -0.73], [12.91, 1.56, -2.12], [11.17, 4.02, -2.2], [7.84, 2.67, -0.74], [8.97, 5.44, -0.72], [10.17, 1.11, -2.14], [7.6, 4.39, -0.73], [11.37, 2.36, -2.26], [9.76, 0.21, -0.66], [8.98, 6.39, -2.18], [5.17, 4.61, -2.18], [13.82, 2.0, -0.71], [10.39, 4.46, -0.72], [8.67, 2.17, -2.18], [6.01, 5.07, 2.18], [12.98, 1.49, 0.73], [11.19, 3.89, 0.71], [7.81, 2.7, 2.19], [8.99, 5.42, 2.18], [9.97, 1.16, 0.75], [7.6, 4.41, 2.2], [11.38, 2.17, 0.72], [9.96, 0.2, 2.2], [9.0, 6.38, 0.74], [5.17, 4.62, 0.73], [13.81, 1.98, 2.19], [10.39, 4.4, 2.18], [8.62, 2.23, 0.75], [13.61, 5.07, -6.54], [20.59, 1.51, -7.99], [18.79, 3.9, -7.99], [15.4, 2.69, -6.53], [16.6, 5.42, -6.53], [17.6, 1.15, -7.98], [15.2, 4.4, -6.53], [18.99, 2.17, -7.97], [17.54, 0.19, -6.51], [16.64, 6.36, -7.99], [12.77, 4.63, -7.99], [21.44, 1.97, -6.53], [17.99, 4.4, -6.53], [16.21, 2.19, -7.98], [13.62, 5.08, -3.63], [20.6, 1.52, -5.08], [18.81, 3.91, -5.08], [15.38, 2.68, -3.62], [16.59, 5.43, -3.63], [17.6, 1.17, -5.08], [15.21, 4.4, -3.63], [19.0, 2.19, -5.08], [17.55, 0.2, -3.65], [16.63, 6.38, -5.09], [12.77, 4.63, -5.09], [21.44, 1.97, -3.64], [18.0, 4.41, -3.64], [16.2, 2.18, -5.07], [13.62, 5.08, -0.73], [20.59, 1.53, -2.18], [18.81, 3.92, -2.19], [15.4, 2.68, -0.72], [16.59, 5.43, -0.74], [17.6, 1.16, -2.17], [15.21, 4.4, -0.73], [18.99, 2.19, -2.19], [17.58, 0.2, -0.73], [16.63, 6.38, -2.18], [12.77, 4.69, -2.18], [21.43, 1.95, -0.73], [18.0, 4.41, -0.73], [16.21, 2.18, -2.18], [13.61, 5.06, 2.17], [20.59, 1.52, 0.72], [18.8, 3.9, 0.72], [15.4, 2.67, 2.18], [16.58, 5.43, 2.16], [17.61, 1.15, 0.72], [15.2, 4.39, 2.17], [19.0, 2.19, 0.72], [17.59, 0.2, 2.18], [16.63, 6.38, 0.72], [12.77, 4.61, 0.72], [21.44, 1.96, 2.18], [17.99, 4.41, 2.17], [16.22, 2.18, 0.73], [21.22, 5.06, -6.54], [28.2, 1.52, -7.99], [26.41, 3.9, -8.02], [23.02, 2.67, -6.54], [24.19, 5.45, -6.58], [25.22, 1.15, -8.0], [22.82, 4.39, -6.55], [26.61, 2.19, -8.0], [25.2, 0.21, -6.54], [24.23, 6.39, -8.02], [20.38, 4.6, -7.99], [29.04, 1.98, -6.54], [25.63, 4.43, -6.55], [23.83, 2.18, -7.99], [21.24, 5.08, -3.63], [28.24, 1.48, -5.09], [26.4, 3.85, -5.14], [23.02, 2.67, -3.63], [24.26, 5.38, -3.75], [25.23, 1.15, -5.09], [22.84, 4.4, -3.65], [26.66, 2.17, -5.12], [25.21, 0.22, -3.64], [24.24, 6.39, -5.14], [20.4, 4.6, -5.08], [29.03, 1.99, -3.64], [25.67, 4.37, -3.7], [23.85, 2.19, -5.09], [21.2, 5.07, -0.71], [28.21, 1.52, -2.17], [26.39, 3.9, -2.16], [23.02, 2.68, -0.72], [24.15, 5.49, -0.74], [25.23, 1.16, -2.18], [22.8, 4.38, -0.71], [26.62, 2.19, -2.19], [25.21, 0.22, -0.73], [23.32, 6.76, -1.61], [20.4, 4.59, -2.19], [29.05, 1.97, -0.73], [25.56, 4.38, -0.72], [23.83, 2.18, -2.18], [21.23, 5.05, 2.18], [28.21, 1.52, 0.73], [26.39, 3.9, 0.72], [23.02, 2.67, 2.18], [24.22, 5.41, 2.2], [25.24, 1.15, 0.73], [22.82, 4.38, 2.21], [26.62, 2.19, 0.73], [25.21, 0.21, 2.19], [24.3, 6.35, 0.79], [20.39, 4.57, 0.75], [29.05, 1.97, 2.18], [25.6, 4.37, 2.2], [23.83, 2.16, 0.73]]}}, "run_times": ["r²SCAN relaxation of the crystal's own cell in VASP (14 atoms): 129 s on 16 vCPUs (Intel Xeon).", "r²SCAN relaxation in VASP (182 atoms): 429 s on 32 vCPUs (AMD EPYC).", "a leg of a r²SCAN trajectory in VASP, 19 runs (182 atoms): 476 to 3,692 s each on 32 vCPUs (AMD EPYC, Intel Xeon).", "r²SCAN relaxation after a trajectory, in VASP, 2 runs (182 atoms): 926 to 1,022 s each on 32 vCPUs (Intel Xeon).", "single points in VASP (r²SCAN, PBEsol, RPBE), 3 runs (182 atoms): 209 to 2,126 s each on 32 vCPUs (AMD EPYC).", "single point in VASP (r²SCAN), 4 runs (182 atoms): 247 to 751 s each on 32 vCPUs (AMD EPYC, Intel Xeon).", "single points in VASP (r²SCAN, HSE06), 3 runs (182 atoms): 1,195 to 1,336 s each on 32 vCPUs (AMD EPYC).", "r²SCAN single point in VASP, with Bader's charges by critic2 (182 atoms): 214 s on 32 vCPUs (AMD EPYC)."]}